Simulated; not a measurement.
{"formula": "C10H6CdN12", "space_group": "I4_1/amd", "property": "effective masses", "method": {"name": "r²SCAN+rVV10 without spin–orbit coupling or phonons, as the bare bands' conductivity masses, averaged over each edge's carriers at 300 K", "program": "The DFT code and BoltzTraP2 26.3.1"}, "notes": ["A carrier's mass is the harmonic mean over directions.", "The distance to the next band is the least at one k-point, among the states within 0.1 eV of the edge.", "A density-of-states mass gives the effective density of states at 300 K, and can lie under the conductivity mass where a band isn't parabolic.", "Coordinates of k are in the reciprocal axes of the conventional cell.", "The remaining notes are on the crystal's structure and ground state.", "The gap in r²SCAN+rVV10 is typically 20 to 30% too narrow, by our tests."], "caution": "Some of these results are doubtful; see the notes after them.", "values": {"electron_mass_mₑ": 6.9, "electron_masses_by_direction_mₑ": {"in the ab plane": 5.5, "along c": 14}, "electron_density_of_states_mass_mₑ": 5.8, "effective_density_of_conduction_states_at_300_K_per_cm3": 3.5e+20, "conduction_bottom_at": "Γ", "distance_to_the_next_conduction_band_eV": 0.0, "hole_mass_mₑ": 15, "hole_masses_by_direction_mₑ": {"in the ab plane": 14, "along c": 18}, "hole_density_of_states_mass_mₑ": 18, "effective_density_of_valence_states_at_300_K_per_cm3": 1.9e+21, "valence_top_at": "near k = (0.4, 0, 0)", "distance_to_the_next_valence_band_eV": 0.0}, "structure": {"origin_choice": 2, "cell": {"a": 6.448, "c": 32.548}, "sites": [["Cd", "4a", 0, 0.75, 0.125], ["C", "8e", 0, 0.25, 0.1218], ["C", "8e", 0, 0.25, 0.1665], ["C", "8e", 0, 0.25, 0.2479], ["C", "16h", 0, 0.0661, 0.2258], ["N", "16h", 0, 0.0647, 0.1848], ["N", "16h", 0, 0.0806, 0.0985], ["N", "16h", 0, 0.1484, 0.0596], ["H", "8e", 0, 0.25, 0.2812], ["H", "16h", 0, 0.0828, 0.7588]], "relaxed_in": "r²SCAN+rVV10", "starting_structure": "a measured one from the Crystallography Open Database"}, "ground_state": {"method": "r²SCAN+rVV10", "program": "dft", "energy_above_hull_meV_per_atom": 261, "magnetic_order": "none"}, "notes_on_the_results": {"notes": ["HSE06 puts the valence top at Γ, so the holes' masses may differ from these."], "on_the_method": {"known_error": "We have no test on bands as narrow as its electrons' and holes', whose masses depend strongly on the functional, and whose real carriers often hop as small polarons."}}, "run_times": {"this_property": ["r²SCAN+rVV10 single point with band energies, 6 runs (58 atoms, 25 k-points): from 9 s (bands at 1 k-point) to 88 s (bands at 320 k-points) on 16 vCPUs (AMD EPYC), summing to 4.4 min.", "BoltzTraP2, band interpolation and Boltzmann transport (58 atoms, 12 bands, 229 irreducible k-points): 4 s on 4 vCPUs (AMD EPYC).", "Together these used 71 vCPU-minutes."]}}